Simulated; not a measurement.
{"formula": "Tl4Ta2Se11", "space_group": "P-1", "property": "orbital make-up of the electronic states", "method": {"name": "r²SCAN+rVV10, with Löwdin's projections of the states", "program": "our DFT code", "known_error": "In our tests on 61 crystals, our DFT code and VASP agreed within 0.05 eV on a centre and 1 point on a share nine times in ten, but another choice of orbitals often changes a share by 10 to 60% of itself, and typically moves a centre by 0.1 eV, or by 0.3 for an early metal's d and 0.7 for a metal's p."}, "notes": ["Our DFT code projects the states on free atoms' orbitals, made orthogonal by Löwdin's method, and our own script averages over energy, so counts and shares are approximate.", "A shell's centre is the mean energy of the middle 80% of its filled states, over all its element's atoms, and its marks are the means around their 10% and 90% points. Its count includes its share of the bonds, so a formally empty shell has one too.", "Energies are from the valence-band top, and states are counted down to −17 eV. A shell may have gaps between its marks, so its centre is a mean and needn't be a level. Weight in a distant band can pull a mark far out, and the centre too.", "The shares of the highest filled and the lowest empty state are means over any states that are degenerate with them. Those within 0.3 eV can differ, since a flatter band nearby can outweigh that state.", "The rest of the states lies in shells that aren't named, such as most elements' outer s, or in no orbital, as between the atoms. Most metals' empty p shells aren't projected on, so their neighbours' counts and shares take in part of that weight.", "These states are calculated without spin–orbit coupling, which would split Se 4p, Ta 5d and Tl 6p.", "The remaining notes are on the crystal's structure and ground state.", "Without spin–orbit coupling, a narrow gap in r²SCAN+rVV10 of a compound of Sb, Te, Hg or Tl can be too wide as well as too narrow."], "values": {"filled_shells": {"Tl 6s": {"electrons_per_atom": 1.9, "centre_eV": -4.46, "lower_mark_eV": -6.2, "upper_mark_eV": -1.1}, "Tl 6p": {"electrons_per_atom": 1.0, "centre_eV": null, "lower_mark_eV": null, "upper_mark_eV": -0.9}, "Ta 5d": {"electrons_per_atom": 3.7, "centre_eV": null, "lower_mark_eV": null, "upper_mark_eV": -1.2}, "Se 4p": {"electrons_per_atom": 4.3, "centre_eV": -2.76, "lower_mark_eV": -5.5, "upper_mark_eV": -0.6}}, "shares_within_0.3_eV_of_the_valence_band_top_percent": {"Se 4p": 82, "Tl 6s": 8, "Ta 5d": 4, "Tl 6p": 4, "the rest": 2}, "shares_within_0.3_eV_of_the_conduction_band_bottom_percent": {"Se 4p": 47, "Ta 5d": 35, "Tl 6p": 11, "Tl 6s": 1, "the rest": 6}, "shares_of_the_highest_filled_state_percent": {"Se 4p": 82, "Tl 6s": 10, "Ta 5d": 4, "Tl 6p": 2, "the rest": 2}, "shares_of_the_lowest_empty_state_percent": {"Se 4p": 46, "Ta 5d": 36, "Tl 6p": 10, "the rest": 7}}, "structure": {"cell": {"a": 7.945, "b": 9.168, "c": 13.774, "alpha": 73.03, "beta": 89.31, "gamma": 85.92}, "sites": [["Tl", "2i", 0.0087, 0.2796, 0.3867], ["Tl", "2i", 0.256, 0.5888, 0.919], ["Tl", "2i", 0.2882, 0.0211, 0.9284], ["Tl", "2i", 0.4422, 0.2389, 0.5151], ["Ta", "2i", 0.1618, 0.8915, 0.3106], ["Ta", "2i", 0.3791, 0.6305, 0.1986], ["Se", "2i", 0.0497, 0.3107, 0.6186], ["Se", "2i", 0.0974, 0.5517, 0.1499], ["Se", "2i", 0.1061, 0.9237, 0.7461], ["Se", "2i", 0.1065, 0.8179, 0.128], ["Se", "2i", 0.1483, 0.1463, 0.1659], ["Se", "2i", 0.2289, 0.9624, 0.4615], ["Se", "2i", 0.2378, 0.5962, 0.3915], ["Se", "2i", 0.374, 0.5108, 0.6837], ["Se", "2i", 0.4483, 0.3378, 0.253], ["Se", "2i", 0.4739, 0.8696, 0.2507], ["Se", "2i", 0.4779, 0.2929, 0.9651]], "relaxed_in": "r²SCAN+rVV10", "starting_structure": "a measured one from the Crystallography Open Database"}, "ground_state": {"method": "r²SCAN+rVV10", "program": "our DFT code", "energy_above_hull_meV_per_atom": 0, "magnetic_order": "none"}, "notes_on_the_results": {"notes": ["Part of Tl 6p lies far down, among the s bands, which pull its lower mark down to −13.5 eV, and can pull its centre too, which comes out at −4.61 eV, so neither is given as a value.", "Part of Ta 5d lies far down, among the s bands, which pull its lower mark down to −9.6 eV, and can pull its centre too, which comes out at −3.22 eV, so neither is given as a value."]}, "run_times": {"this_property": ["Our DFT code, r²SCAN+rVV10 single point with density of states (34 atoms, 36 k-points, 245-point k-mesh for the density of states): 12 min on 16 vCPUs (Intel Xeon)."]}}